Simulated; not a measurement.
{"formula": "LaFe9Al4", "space_group": "I4/mcm", "property": "relaxed structure and formation energy", "method": {"name": "r²SCAN", "program": "dft", "known_error": "On magnetic metals in our tests, it missed measured formation enthalpies by 0.08 eV per atom and volumes by 2% on average. Its competing phases and elements may have used any of our builds. Put on one zero, their energies agreed within 0.13 meV per atom in nine of ten, but about one magnetic run in fifty ended in another state."}, "notes": ["A learned potential took the relaxation's first steps, and DFT finished it. No distortion of lower symmetry was looked for, except any that an order of spins or orbitals brings, so the crystal may be unstable against one.", "The hull is built from a list of measured and predicted phases of these elements, in the same method. Most of those were relaxed by a learned potential and then loosely by DFT, which in a few left the potential's cell as it was.", "In our tests the cohesive energies of 22 transition metals missed by 0.4 eV per atom on average, and a compound carries its elements' errors in proportion.", "The states at the Fermi level are averaged over about 0.1 eV.", "A label such as Fe1 counts that element's sites, in the structure's order.", "The formation energy is relative to double hcp La, ferromagnetic bcc Fe and fcc Al.", "Our list of phases has no other structure of this formula, so none was compared.", "r²SCAN puts the magnetic metals Cr, Fe and Co too low in energy beside many of their compounds, so one that has been made can seem unstable, most of all where that element is among its competing phases. In our tests, the formation energies of CoSb, Co₂P, Zr₂Co, HfCo₂, FeGe, FeSi and Cr₃Si lay about 0.1 to 0.2 eV per atom above measured ones, but those of Pt's alloys with Cr or Fe (CrPt₃, FePt, FePt₃ and Fe₃Pt) lay about as far below.", "r²SCAN can give a metal moments that are too large, or that the real one lacks, and can choose the wrong order."], "structure": {"cell": {"a": 8.283, "c": 11.811}, "sites": [["La", "4a", 0, 0, 0.25], ["Fe", "4d", 0, 0.5, 0], ["Fe", "16k", 0.0601, 0.206, 0], ["Fe", "16l", 0.1085, 0.6085, 0.3255], ["Al", "16l", 0.1832, 0.6832, 0.1221]], "relaxed_in": "r²SCAN", "before_relaxation": {"source": "a calculated one from the Alexandria database", "space_group": "I4/mcm", "cell": {"a": 8.188, "c": 11.718}, "sites": [["La", "4a", 0, 0, 0.25], ["Fe", "4d", 0, 0.5, 0], ["Fe", "16k", 0.0595, 0.2029, 0], ["Fe", "16l", 0.1073, 0.6073, 0.3262], ["Al", "16l", 0.1847, 0.6847, 0.1237]]}}, "values": {"formation_energy_eV_per_atom": -0.176, "energy_above_hull_meV_per_atom": 55, "cohesive_energy_eV_per_atom": 4.48, "band_gap_eV": 0.0, "states_at_fermi_level_per_eV_per_atom": 0.64, "unenhanced_sommerfeld_coefficient_mJ_per_K2_per_mol_of_atoms": 1.5, "density_g_per_cm3": 6.14, "volume_Å3_per_atom": 14.47, "magnetic_order": "ferromagnetic", "kind_of_order_is_decided_in_this_method": true, "net_moment_μB_per_formula_unit": 20.51, "dimensions_of_bonding": 3, "is_polar": false, "nearest_neighbours_Å": {"Fe–Fe": 2.42, "Fe–Al": 2.52, "La–Al": 3.39}, "neighbours": {"La": "8 Al at 3.39 Å and 16 Fe (8 at 3.45 and 8 at 3.48 Å)", "Fe1": "8 Fe (4 at 2.42 and 4 at 2.49 Å) and 4 Al at 2.59 Å [icosahedron]", "Fe2": "6 Fe at 2.49 to 2.74 Å, 4 Al (2 at 2.58 and 2 at 2.64 Å) and 2 La at 3.45 Å", "Fe3": "6 Fe at 2.42 to 2.60 Å, 4 Al (1 at 2.52, 1 at 2.56 and 2 at 2.57 Å) and 2 La at 3.48 Å", "Al": "9 Fe at 2.52 to 2.64 Å, 1 Al at 2.89 Å and 2 La at 3.39 Å"}, "lowest_mixture_of_other_formulas": [{"formula": "Fe5Al", "space_group": "C2/m", "share_of_atoms": 0.643, "formation_energy_eV_per_atom": -0.138, "structure_is_by_analogy": true}, {"formula": "LaAl2", "space_group": "Fd-3m", "share_of_atoms": 0.214, "formation_energy_eV_per_atom": -0.541, "structure_is_from": "the Materials Project"}, {"formula": "Fe3Al", "space_group": "R-3m", "share_of_atoms": 0.143, "formation_energy_eV_per_atom": -0.188, "structure_is_from": "our own calculations"}], "energy_above_that_mixture_meV_per_atom": 55}, "notes_on_the_results": {"notes": ["The relaxed crystal is itself among the listed phases, one from Alexandria."]}, "run_times": {"relaxation_and_ground_state": ["The learned potential PET-OMat, first guess at the structure, which DFT may not use (28 atoms): 12 s on 4 vCPUs (Intel Xeon).", "r²SCAN single point (28 atoms, 3×3×3 k-mesh, spin-polarised): 1.8 min on 4 vCPUs (Intel Xeon).", "r²SCAN single point (28 atoms, 75 k-points, spin-polarised, light settings): 14 s on 16 vCPUs (AMD EPYC).", "r²SCAN relaxation, 4 runs (spin-polarised): from 52 s (28 atoms, 5×5×5 k-mesh, 6 steps) to 4.5 min (112 atoms, 32 k-points, 9 steps) on 16 vCPUs (Intel Xeon), summing to 9.5 min.", "r²SCAN single point (28 atoms, 75 k-points, light settings): 34 s on 4 vCPUs (Intel Xeon).", "r²SCAN single point, 27 runs (spin-polarised): from 7 s (28 atoms, 75 k-points, light settings) to 85 s (112 atoms, 18 k-points, light settings) on 16 vCPUs, summing to 15 min.", "r²SCAN single point with band energies (28 atoms, 6×6×6 k-mesh, bands at 59 k-points, spin-polarised): 1.7 min on 16 vCPUs (Intel Xeon).", "Together these used 7.1 vCPU-hours."]}}